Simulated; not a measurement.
{"formula": "LaBi2", "space_group": "Cmmm", "property": "optical response and colour of a metal", "method": {"name": "r²SCAN+rVV10", "program": "dft", "known_error": "In our tests on 21 metals, its reflectance near 633 nm missed the measured one by 4 percentage points in the median, but by 19 to 28 in copper, TiN and AuAl₂, and in an earlier test by 38 in VN."}, "notes": ["The spectrum is that of independent particles, without local fields or spin–orbit coupling. The free electrons' damping isn't calculated, but taken as 0.1 eV. The transitions between bands are smeared by 0.1 eV, and their lifetimes, which would smooth peaks and dips, are left out.", "A reflectance is a flat surface's at normal incidence, and the colour is that of its mirror reflection in daylight. They and ε are means over polarisations. The film is free-standing and has that mean ε, and the sunlight is AM1.5G. The sphere is far smaller than the wavelength, and a value for a range is a mean over photon energy.", "r²SCAN+rVV10 misplaces the f levels of La, so the transitions from or to them are unreliable.", "The lowest plasmon is taken as the first energy at which ε₁ rises through zero with an ε₂ under 2, or under 5 if that zero is sharp. The strongest peak of energy loss can lie far higher. Over 8 eV ε₁ often grazes zero, so the plasmon can be many eV wide, and another zero could have counted. Its energy hasn't been tested against measurement."], "structure": {"cell": {"a": 4.702, "b": 17.206, "c": 4.726}, "sites": [["La", "4i", 0, 0.3576, 0], ["Bi", "2a", 0, 0, 0], ["Bi", "2c", 0.5, 0, 0.5], ["Bi", "4j", 0, 0.183, 0.5]], "relaxed_in": "r²SCAN+rVV10", "starting_structure": "a calculated one from the Alexandria database"}, "values": {"unscreened_plasma_energy_of_free_electrons_eV": 4.51, "least_unscreened_plasma_energy_over_polarisations_eV": 3.07, "polarisation_of_plasmon_and_onset": "along a", "lowest_plasmon_eV": 13.17, "interband_onset_eV": null, "reflectance_percent": {"450 nm": 56, "550 nm": 57, "633 nm": 55, "650 nm": 55}, "permittivity_at_633_nm": {"ε1": 2.5, "ε2": 22}, "interband_ε2": {"0.5 eV": 53, "0.75 eV": 35, "1 eV": 30, "1.25 eV": 21, "1.5 eV": 21, "2 eV": 22, "3 eV": 15, "5 eV": 7.6}, "colour_CIELAB": {"L*": 80, "a*": -1, "b*": 0, "C*": 1}, "sunlight_absorbed_by_an_opaque_piece_percent": 41, "daylight_through_a_10_nm_film_percent": 19, "width_of_hyperbolic_range_eV": 0.0, "absorption_of_a_small_sphere_in_water_um2_per_um3": {"400 to 700 nm": 14, "700 to 1350 nm": 5.3}, "mean_interband_ε2_from_800_to_2500_nm": 30}, "ground_state": {"method": "r²SCAN+rVV10", "program": "dft", "energy_above_hull_meV_per_atom": 23, "magnetic_order": "none"}, "notes_on_the_results": {"notes": ["The free electrons' plasma energy is 4.51 eV (5.7 along a, 3.1 along b and 4.4 along c). The plasmon is given for light polarised along a, where the crystal conducts best. With the transitions between bands, the lowest plasmon lies at 13.17 eV, where that polarisation's ε₁ rises through zero and ε₂, with the free electrons' part, is 0.60.", "For light polarised along a, the ε₂ of the transitions between bands is already over 1 at 0.3 eV, the lowest energy that is looked at, so no onset is given. A clear window, in which it stays under 1 just above the plasmon, is looked for only where the plasmon lies under 5 eV.", "At 633 nm, by axis, ε is −5.4 + 21i along a, 13 + 26i along b and −0.40 + 19i along c. Depending on the polarisation, it reflects 60% along a, 53% along b and 53% along c, a contrast of 7 points.", "The absorption of a small sphere of it in water has no strong, clear peak between 0.5 and 5 eV, but rises to 70 μm² per μm³ by 5 eV. The sphere's plasmon needs ε₁ near −3.5 and a small ε₂.", "From 0.85 eV to 2.36 eV, ε₁ is negative for one polarisation and positive for another. But to count as hyperbolic it has to be larger in size than ε₂ in both, and no such range is 0.05 eV wide. Within that stretch it comes nearest at 1.32 eV, where ε is −13 + 26i along a, 10 + 15i along b and −4.2 + 24i along c.", "The remaining notes are on the crystal's structure and ground state.", "The crystal lies 23 meV per atom above another structure of this formula, one from our own calculations in space group C2/m."]}, "run_times": {"this_property": ["r²SCAN+rVV10 single point with independent-particle optics (6 atoms, 336 k-points, 168-point k-mesh for the optics, 119 bands, k·p interpolation between the k-points): 61 s on 4 vCPUs (AMD EPYC)."]}}